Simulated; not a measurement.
{"formula": "LiAgI2", "space_group": "P3m1", "property": "band gap", "method": {"name": "HSE06, without phonons or spin–orbit coupling, but for the values that name the coupling", "program": "dft", "known_error": "In our tests on 80 compounds of Cu or Ag, HSE06 missed the measured gap by 0.35 eV on average, and was usually too narrow."}, "notes": ["The change that spin–orbit coupling makes to the gap is from HSE06 made self-consistent with it."], "structure": {"cell": {"a": 4.559, "c": 7.412}, "sites": [["Li", "1a", 0, 0, 0], ["Ag", "1b", "1/3", "2/3", 0.4886], ["I", "1a", 0, 0, 0.6278], ["I", "1b", "1/3", "2/3", 0.1089]], "relaxed_in": "r²SCAN+rVV10", "starting_structure": "a calculated one, made by putting other elements into a structure from the Materials Project or the Crystallography Open Database and relaxing it with the learned potential PET-OMat"}, "values": {"band_gap_eV": 3.35, "gap_type": "direct", "valence_top_at": "Γ", "conduction_bottom_at": "Γ", "least_direct_gap_eV": 3.35, "band_gap_with_spin_orbit_eV": 3.07, "least_direct_gap_with_spin_orbit_eV": 3.07}, "ground_state": {"method": "r²SCAN+rVV10", "program": "dft", "energy_above_hull_meV_per_atom": 15, "band_gap_eV": 2.65, "band_gap_with_spin_orbit_eV": 2.43, "magnetic_order": "none"}, "run_times": {"this_property": ["HSE06 single point with band energies (4 atoms, 75 k-points, bands at 1 k-point): 9 s on 16 vCPUs (AMD EPYC).", "HSE06 single point (4 atoms, 36 k-points): 10 s on 16 vCPUs (Intel Xeon).", "HSE06+SOC single point (4 atoms, 36 k-points): 24 s on 16 vCPUs (AMD EPYC).", "Together these used 11 vCPU-minutes."]}}